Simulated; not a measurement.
{"formula": "Cd3Zn2TeSe4", "space_group": "Imm2", "property": "dielectric response", "method": {"name": "r²SCAN perturbation theory for the field, and r²SCAN+rVV10 finite displacements for the vibrations, at 0 K", "program": "dft", "known_error": "In our tests against measurements, in r²SCAN, electronic permittivities of main-group and closed-shell compounds were typically 4% too high (65 crystals), and static ones under 20 were 4% off (85, mostly measured at room temperature)."}, "notes": ["In our tests on crystals that have gaps under 1.5 eV and no Pb or Bi, the electronic permittivity was up to 40% off.", "The indices and the reflectance, at normal incidence, hold well below the gap and above the vibrations, and the polarisability is by Clausius and Mossotti's relation. A single permittivity is a mean over directions, and the single index and the reflectance follow from the mean electronic permittivity. The principal indices are listed lowest first, and the birefringence is their spread.", "Tensors have x along a and y in the plane of a and b, and a Born tensor is that of the atom at its site's listed position, with a row for each direction of the field. An element's sites are numbered in the structure's order.", "The listed frequencies are harmonic, at Γ and transverse, with each degenerate set given once. Stability away from Γ wasn't calculated.", "The static permittivity is for a cell that keeps its shape, so it leaves out any part from a piezoelectric strain.", "The values leave out spin–orbit coupling.", "The remaining notes are on the crystal's structure and ground state.", "Without spin–orbit coupling, a narrow gap in r²SCAN+rVV10 of a compound of Sb, Te, Hg or Tl can be too wide as well as too narrow."], "caution": "Some of these results are doubtful; see the notes after them.", "values": {"static_permittivity": 10.2, "electronic_permittivity": 6.86, "ionic_permittivity": 3.35, "refractive_index": 2.62, "principal_refractive_indices": [2.598, 2.61, 2.647], "birefringence": 0.049, "reflectance_below_the_gap": 0.2, "electronic_polarisability_Å3_per_formula_unit": 42.4, "static_permittivity_tensor": [[10.3, 0, 0], [0, 10.4, 0], [0, 0, 9.94]], "electronic_permittivity_tensor": [[6.81, 0, 0], [0, 7.01, 0], [0, 0, 6.75]], "born_charges_e": [{"site": "Cd1", "mean": 2.17, "tensor": [[2.1, 0, 0], [0, 2.27, 0], [0, 0, 2.13]]}, {"site": "Cd2", "mean": 2.2, "tensor": [[2.14, 0, 0], [0, 2.27, 0.05], [0, -0.08, 2.19]]}, {"site": "Zn", "mean": 2.17, "tensor": [[2.23, 0, 0], [0, 2.18, -0.03], [0, 0.12, 2.11]]}, {"site": "Te", "mean": -1.94, "tensor": [[-1.86, 0, 0], [0, -2.04, 0], [0, 0, -1.91]]}, {"site": "Se1", "mean": -2.25, "tensor": [[-2.19, 0, 0], [0, -2.42, -0.2], [0, -0.01, -2.16]]}, {"site": "Se2", "mean": -2.23, "tensor": [[-2.31, 0, 0], [0, -2.15, 0.09], [0, 0.08, -2.24]]}], "infrared_active_frequencies_cm-1": [29, 45, 47, 52, 66, 76, 106, 106, 135, 149, 151, 158, 165, 167, 177, 184, 184, 185, 188, 203, 204, 211, 220], "permittivity_that_each_adds": [0.01, 0.01, 0.01, 0.02, 0.01, 0.0, 0.02, 0.0, 0.07, 0.3, 0.13, 0.43, 0.03, 0.24, 0.62, 0.49, 0.29, 0.23, 0.0, 0.27, 0.03, 0.06, 0.07], "other_optical_frequencies_cm-1": [35, 63, 175, 189], "highest_polar_longitudinal_frequency_cm-1": 230}, "structure": {"cell": {"a": 4.215, "b": 21.477, "c": 5.929}, "sites": [["Cd", "2a", 0, 0, 0], ["Cd", "4d", 0, 0.3863, 0.0332], ["Zn", "4d", 0, 0.2042, 0.0311], ["Te", "2b", 0, 0.5, 0.804], ["Se", "4d", 0, 0.1101, 0.8001], ["Se", "4d", 0, 0.2904, 0.7558]], "relaxed_in": "r²SCAN+rVV10", "starting_structure": "a calculated one, made by putting other elements into a structure from the Materials Project or the Crystallography Open Database and relaxing it with the learned potential PET-OMat"}, "ground_state": {"method": "r²SCAN+rVV10", "program": "dft", "energy_above_hull_meV_per_atom": 29, "magnetic_order": "none"}, "notes_on_the_results": {"notes": ["The least direct gap is only 0.83 eV in r²SCAN, whose gaps are usually too narrow, so the electronic permittivity and the figures that follow from it may be too large. In our tests r²SCAN's ε∞ was 7% above measurement in GaAs, but 29% in Cu₂O, whose band edge has d states.", "Of the 3.35 that the ions add to the mean permittivity, 0.62 comes from the vibration at 177 cm⁻¹ (kinetic energy 61% Se and 30% Cd), 0.49 from that at 184 cm⁻¹ (58% Se, 28% Cd and 12% Zn) and 0.43 from that at 158 cm⁻¹ (54% Te and 36% Cd). The lowest vibration that adds 0.1 or more is at 149 cm⁻¹ (50% Te and 49% Cd), and adds 0.30. The polar vibrations' mean frequency, weighted by what each adds and taken over inverse squares, is 172 cm⁻¹. That leaves out those under 135 cm⁻¹, which together add only 0.07.", "The lowest optical vibration's kinetic energy is 52% Cd, 34% Te and 10% Se, and the highest one's 56% Se and 40% Zn."]}, "run_times": {"this_property": ["r²SCAN+rVV10 finite-difference Γ-point phonons with their ground state (10 atoms, 80 k-points): 1.9 min on 16 vCPUs (AMD EPYC).", "r²SCAN DFPT permittivity and Born charges with their ground state (10 atoms, 80 k-points, further k-points of its own for the field's response): 2.6 min on 4 vCPUs (Intel Xeon 6975P-C).", "Together these used 42 vCPU-minutes."]}}